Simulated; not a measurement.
{"formula": "MgZnSe2", "space_group": "P-4m2", "property": "a dopant's or impurity's charge states, levels and formation energy", "of": {"defect": "Re on Zn's site"}, "series": ["Guests on Zn's site in MgZnSe2 (P-4m2)", "Re on Zn's site in different crystals"], "results": {"r²SCAN+rVV10": {"method": {"name": "r²SCAN+rVV10 supercell at one k-point, searched from several starting structures in PBEsol, corrected for its size, and set against HSE06's band edges, with the energies of the states that are stable or nearly so from a larger supercell of 96 atoms", "program": "VASP 6.6.1 for the supercells and the alignment of the band edges, and our DFT code for the host's permittivities, gap in HSE06 and competing phases, with our own scripts for the search, the relaxations and the size correction", "known_error": "As it's run here, against 33 measured levels of 4d and 5d metals on a site (21 in Si or Ge), this method was 0.18 eV off on average, or 14% of the gap (35% at worst), and mostly too high, where guessing mid-gap is 26% off. Any that it didn't find in the gap (5) count as at its edge. That passed our mark. The tests of the method as it's run here weren't blind: the calculation, and our rules for which values count, were refined after results on those cases had been seen, though nothing was fitted to them. Formation energies were checked only for 8 interstitial 3d metals in Si, and were 0.43 eV (16%) from measured ones on average, and mostly too low.", "formation_energies": "They are VASP's, all raised by 0.06 eV, which is our DFT code's difference from it on single points at a charge of +1, each with its own elements. That is because VASP's PAW files here are lighter."}, "values": {"host_band_gap_in_HSE06_eV": 2.94, "stable_charges": [3, 2, 1, 0, -1], "transition_levels": [{"charges": "+3/+2", "above_valence_band_eV": 0.26, "below_conduction_band_eV": 2.68}, {"charges": "+2/+1", "above_valence_band_eV": 0.92, "below_conduction_band_eV": 2.02}, {"charges": "+1/0", "rests_on": "the carrier's orbital in the distorted cell without it, which avoids self-interaction", "above_valence_band_eV": 1.96, "below_conduction_band_eV": 0.98, "kind": "electron localised at the defect"}, {"charges": "0/-1", "above_valence_band_eV": null, "below_conduction_band_eV": null}], "formation_energy_with_fermi_level_at_valence_band_top_eV": {"+4": 3.07, "+3": 2.1, "+2": 2.36, "+1": 3.28, "0": 5.25, "-1": 7.84, "-2": 11.34}, "formation_energy_with_fermi_level_in_mid_gap_eV": 4.75, "growth_for_these_energies": {"chemical_potentials_from_elements_at_0_K_eV": {"Re": 0.0, "Zn": 0.0}}, "unpaired_electrons": {"+3": 2, "+2": 1, "+1": 0, "0": 1, "-1": 4}, "capture_of_a_carrier": {"charge_before": 0, "captures": "hole", "zero_phonon_line_eV": 1.96, "relaxation_energy_eV": 0.33, "mean_phonon_energy_meV": 26, "huang_rhys_factor": 12.6, "classical_barrier_to_nonradiative_capture_eV": 2.0, "emission_peak_if_radiative_eV": 1.63, "emission_width_at_300_K_eV": 0.32}}, "bader_charges": {"method": "Bader's partition of r²SCAN+rVV10's density in our DFT code, on VASP's structures and spins, in units of e. They are usually much smaller than formal charges.", "by_the_cell's_charge": {"+3": {"guest": 1.07, "atom_that_it_replaces": 0.85, "nearest_neighbours": [{"element": "Se", "count": 4, "mean_charge": -0.85, "in_the_perfect_crystal": -1.25}]}, "+2": {"guest": 0.96, "atom_that_it_replaces": 0.85, "nearest_neighbours": [{"element": "Se", "count": 4, "mean_charge": -0.95, "in_the_perfect_crystal": -1.25}]}, "+1": {"guest": 0.83, "atom_that_it_replaces": 0.85, "nearest_neighbours": [{"element": "Se", "count": 4, "mean_charge": -1.07, "in_the_perfect_crystal": -1.25}]}, "−1": {"guest": 0.14, "atom_that_it_replaces": 0.85, "nearest_neighbours": [{"element": "Mg", "count": 2, "mean_charge": 1.64, "in_the_perfect_crystal": 1.64}, {"element": "Se", "count": 4, "mean_charge": -1.25, "in_the_perfect_crystal": -1.25}]}}}, "second_code": {"method": "Our DFT code repeated the stable states in r²SCAN+rVV10 as single points on VASP's structures and spins, with its own PAW files and its own energies of the elements. It then searched each for a lower electronic state, with the spin free and the atoms held. The structures, the band edges, any change in a larger supercell and any hydrogen-like estimate are taken from the first calculation, so those aren't checked. For a localised carrier only the closed shell at its structure was repeated, since its energy is taken from that.", "levels_above_valence_band": {"(+3/+2)": {"VASP_eV": 0.26, "dft_eV": 0.28, "difference_as_percent_of_the_gap": 0.7}, "(+2/+1)": {"VASP_eV": 0.92, "dft_eV": 0.97, "difference_as_percent_of_the_gap": 1.8}, "(+1/0)": {"VASP_eV": 1.96, "dft_eV": 1.98, "difference_as_percent_of_the_gap": 0.6}}, "formation_energy_from_the_elements_in_mid_gap": {"VASP_eV": 4.7, "dft_eV": 4.75, "difference_as_percent": 1.3}, "search_by_charge": {"+3": "It found no state more than 0.05 eV lower.", "+2": "It found no state more than 0.05 eV lower.", "+1": "It found no state more than 0.05 eV lower.", "−1": "It found no state more than 0.05 eV lower."}}, "g0w0": {"method": "Our DFT code ran G₀W₀ from r²SCAN, without spin–orbit coupling, on the host's own cell, with a k-mesh of 4×4×3, and on the defect's closed shells, with the supercell's 48 sites and one k-point. A closed shell's quasiparticle gives the level with the atoms held, and our own code corrects that for the cell's size, taking its charge as a point. VASP's energy of the relaxation that follows is added where an electron leaves, and subtracted where one arrives. A level that takes several electrons at once is the mean of its steps. These levels weren't converged in the cell's size or checked against measurements, and a d or f level can depend strongly on the functional from which G₀W₀ starts.", "host's_gap_eV": 3.52, "levels": {"(+2/+1)": {"r²SCAN+rVV10's_level_as_percent_of_HSE06's_gap": 31, "G₀W₀'s_level_above_its_valence_band_eV": 1.29, "as_percent_of_its_gap": 37, "steps": [{"from_charge": 1, "to_charge": 2, "G₀W₀'s_level_with_the_atoms_held_eV": 0.95, "r²SCAN+rVV10's_relaxation_energy_eV": 0.3, "change_in_a_larger_supercell_eV": 0.04}]}}}}, "HSE06": {"method": {"name": "HSE06 supercell at one k-point, with the atoms relaxed from where r²SCAN+rVV10 left them after a search in PBEsol, and also from where the other hybrid did, and corrected for its size, with r²SCAN+rVV10's changes of energy in a larger supercell of 96 atoms", "program": "Our DFT code, after the semilocal runs in VASP 6.6.1, with our own scripts for the search, the relaxations and the size correction", "known_error": "As it's run here, against 33 measured levels of 4d and 5d metals on a site (21 in Si or Ge), this method was 0.12 eV off on average, or 10% of the gap (32% at worst), and mostly too high, where guessing mid-gap is 26% off. Any that it didn't find in the gap (6) count as at its edge. That passed our mark. The tests of the method as it's run here weren't blind: the calculation, and our rules for which values count, were refined after results on those cases had been seen, though nothing was fitted to them."}, "values": {"host_band_gap_eV": 2.94, "stable_charges": [3, 2, 1, 0], "transition_levels": [{"charges": "+3/+2", "above_valence_band_eV": 0.16, "below_conduction_band_eV": 2.78}, {"charges": "+2/+1", "above_valence_band_eV": 0.83, "below_conduction_band_eV": 2.11}, {"charges": "+1/0", "above_valence_band_eV": 1.42, "below_conduction_band_eV": 1.53}], "capture_of_a_carrier": {"charge_before": 2, "captures": "electron", "zero_phonon_line_eV": 2.11, "relaxation_energy_eV": 0.28, "mean_phonon_energy_meV": 31, "huang_rhys_factor": 8.9, "classical_barrier_to_nonradiative_capture_eV": 3.04, "emission_peak_if_radiative_eV": 1.84, "emission_width_at_300_K_eV": 0.3}}}, "DD-RSH-CAM": {"method": {"name": "DD-RSH-CAM supercell at one k-point, with the atoms relaxed from where r²SCAN+rVV10 left them after a search in PBEsol, and corrected for its size, with r²SCAN+rVV10's changes of energy in a larger supercell of 96 atoms", "program": "Our DFT code, after the semilocal runs in VASP 6.6.1, with our own scripts for the search, the relaxations and the size correction", "known_error": "As it's run here, against 31 measured levels of 4d and 5d metals on a site (21 in Si or Ge), this method was 0.17 eV off on average, or 13% of the gap (32% at worst), and mostly too high, where guessing mid-gap is 25% off. Any that it didn't find in the gap (6) count as at its edge. That passed our mark. It gave no value for 2 more. The tests of the method as it's run here weren't blind: the calculation, and our rules for which values count, were refined after results on those cases had been seen, though nothing was fitted to them."}, "values": {"host_band_gap_eV": 3.75, "stable_charges": [3, 2, 1, 0], "transition_levels": [{"charges": "+3/+2", "above_valence_band_eV": 0.44, "below_conduction_band_eV": 3.31}, {"charges": "+2/+1", "above_valence_band_eV": 1.03, "below_conduction_band_eV": 2.73}, {"charges": "+1/0", "above_valence_band_eV": 1.49, "below_conduction_band_eV": 2.26}], "capture_of_a_carrier": {"charge_before": 0, "captures": "hole", "zero_phonon_line_eV": 1.49, "relaxation_energy_eV": 0.46, "mean_phonon_energy_meV": 27, "huang_rhys_factor": 17.0, "classical_barrier_to_nonradiative_capture_eV": 0.58, "emission_peak_if_radiative_eV": 1.03, "emission_width_at_300_K_eV": 0.38}}}}, "agreement": "The functionals r²SCAN+rVV10, HSE06 and DD-RSH-CAM agree that this defect can turn positive (a donor level), but not on whether it can also turn negative (an acceptor level): in r²SCAN+rVV10 it is stable at a charge of +3, +2, +1, 0 and −1; in HSE06 and DD-RSH-CAM at +3, +2, +1 and 0. A level counts here however deep it is, and needn't dope the crystal. Of the levels that can be compared, (+1/0) differs most: r²SCAN+rVV10, HSE06 and DD-RSH-CAM put it 67%, 48% and 40% of the way up their gaps, and differ by 27% of the gap. Levels that aren't settled in r²SCAN+rVV10 are left out of this comparison, and may differ more. These results aren't independent: the hybrids start from r²SCAN+rVV10's structures and spins, or from each other's, and try no other charge, and r²SCAN+rVV10 takes HSE06's band edges. At a charge of +1 their spins differ, with a net moment of 0 μB in r²SCAN+rVV10, 0 μB in HSE06 and 4 μB in DD-RSH-CAM. At a charge of 0 their spins differ, with a net moment of 1 μB in r²SCAN+rVV10, 5 μB in HSE06 and 5 μB in DD-RSH-CAM.", "formation_energy_from_the_elements_in_mid_gap": {"about": "The guest comes from its element at 0 K, and any atom that it replaces returns to its own, so no compound limits their chemical potentials. The Fermi level is in the middle of HSE06's gap, and each method has its own lowest charge there. The elements have r²SCAN's structures and magnetic orders in each method, but for weak moments and moves worth under 0.05 eV, and any change that r²SCAN found in a larger supercell is added in each. Unless it's noted otherwise, the r²SCAN and rev-vdW-DF2 values are VASP's, shifted by our DFT code's difference from it on single points in r²SCAN. The HSE06 value comes from the same code and supercells as its levels, with no dispersion forces. The rev-vdW-DF2 value comes from single points in VASP on r²SCAN's structures and spins, at each charge within 0.5 eV of the lowest in r²SCAN. HSE06's and rev-vdW-DF2's formation energies haven't been checked against measurements. The charge in mid-gap is +1 in r²SCAN+rVV10, 0 in HSE06, +1 in rev-vdW-DF2. HSE06's value rests on elemental Re, and a hybrid is poorly suited to a metal with partly filled d bands.", "r²SCAN+rVV10": {"program": "VASP, shifted towards our DFT code", "charge": 1, "energy_eV": 4.75}, "HSE06": {"program": "our DFT code", "charge": 0, "energy_eV": 4.47, "by_charge_with_fermi_level_at_valence_band_top_eV": {"+3": 2.07, "+2": 2.23, "+1": 3.06, "0": 4.47}}, "rev-vdW-DF2": {"program": "VASP, shifted towards our DFT code", "charge": 1, "energy_eV": 4.75}, "agreement": {"on_the_sign": "they agree", "spread_eV": 0.28, "spread_as_percent_of_the_mean_size": 6}}, "explaining_quantities": {"about": "These are for the first supercell, and the charges that came out stable, except those whose energy is only an estimate. Each functional relaxes from the last one's structure, and stops once it's predicted to gain under 8 meV more (16 in r²SCAN, after its first step), so distances may be a few hundredths of an Å off its own minimum, or still the last one's. One k-point can split bonds that should be equal, by as much as 6% for a soft centre in a narrow gap, and so a splitting of that size doesn't show a real distortion. A guest's move off its site may be false too. Orbitals are Kohn–Sham ones at the supercell's one k-point, which misses the band edges, and count from that functional's own valence-band top with no correction for the cell's charge, so they aren't transition levels. The nearest atoms needn't all be bonded.", "host_band_edges_on_r²SCAN+rVV10's_structure_with_the_mean_potentials_aligned": {"r²SCAN+rVV10": {"valence_band_top_eV": 0.0, "conduction_band_bottom_eV": 2.42}, "HSE06": {"valence_band_top_eV": -0.35, "conduction_band_bottom_eV": 2.6}}, "host_static_permittivity_in_r²SCAN_principal_values": [7.8, 8.1, 8.1], "r²SCAN+rVV10": {"moments_and_shares": "within VASP's atomic spheres", "nearest_atoms_of_the_replaced_atom_Å": {"Se": [2.47, 2.47, 2.47, 2.47]}, "by_charge": {"+3": {"no_atom_moved_in_this_functional": true, "nearest_atoms_Å": {"Se": [2.36, 2.36, 2.36, 2.36]}, "guest_off_its_site_Å": 0.01, "largest_move_of_a_host_atom_Å": 0.24, "the_cell's_moment_μB": 2, "moment_on_the_guest_μB": 1.41, "highest_filled_orbital": {"eV": -0.2, "percent_on_the_guest": 33}, "lowest_empty_orbital": {"eV": 0.79, "percent_on_the_guest": 68}}, "+2": {"no_atom_moved_in_this_functional": true, "nearest_atoms_Å": {"Se": [2.38, 2.38, 2.39, 2.39]}, "guest_off_its_site_Å": 0.02, "largest_move_of_a_host_atom_Å": 0.15, "the_cell's_moment_μB": 1, "moment_on_the_guest_μB": 0.76, "highest_filled_orbital": {"eV": 0.64, "percent_on_the_guest": 68}, "lowest_empty_orbital": {"eV": 1.14, "percent_on_the_guest": 75}}, "+1": {"nearest_atoms_Å": {"Se": [2.43, 2.44, 2.44, 2.44]}, "guest_off_its_site_Å": 0.01, "largest_move_of_a_host_atom_Å": 0.08, "the_cell's_moment_μB": 0, "highest_filled_orbital": {"eV": 1.11, "percent_on_the_guest": 77}, "lowest_empty_orbital": {"eV": 2.16, "percent_on_the_guest": 69}}, "0": {"nearest_atoms_Å": {"Se": [2.44, 2.45, 2.47, 2.47]}, "guest_off_its_site_Å": 0.1, "largest_move_of_a_host_atom_Å": 0.14, "percent_of_the_trapped_carrier_on_the_guest": 71}, "-1": {"nearest_atoms_Å": {"Se": [2.52, 2.53, 2.64, 2.98], "Mg": [3.06, 3.08]}, "guest_off_its_site_Å": 0.68, "largest_move_of_a_host_atom_Å": 0.49, "the_cell's_moment_μB": 4, "moment_on_the_guest_μB": 3.18, "highest_filled_orbital": {"eV": 1.82, "percent_on_the_guest": 58}, "lowest_empty_orbital": {"eV": 3.03, "percent_on_the_guest": 81}}}}, "HSE06": {"moments_and_shares": "Hirshfeld's and Voronoi's, in our DFT code", "nearest_atoms_of_the_replaced_atom_Å": {"Se": [2.47, 2.47, 2.47, 2.47]}, "by_charge": {"+3": {"nearest_atoms_Å": {"Se": [2.35, 2.35, 2.35, 2.36]}, "guest_off_its_site_Å": 0.01, "largest_move_of_a_host_atom_Å": 0.27, "the_cell's_moment_μB": 2, "moment_on_the_guest_μB": 1.33, "highest_filled_orbital": {"eV": -0.25, "percent_on_the_guest": 17}, "lowest_empty_orbital": {"eV": 1.45, "percent_on_the_guest": 53}}, "+2": {"no_atom_moved_in_this_functional": true, "nearest_atoms_Å": {"Se": [2.39, 2.39, 2.39, 2.39]}, "guest_off_its_site_Å": 0.02, "largest_move_of_a_host_atom_Å": 0.15, "the_cell's_moment_μB": 1, "moment_on_the_guest_μB": 0.73, "highest_filled_orbital": {"eV": 0.45, "percent_on_the_guest": 48}, "lowest_empty_orbital": {"eV": 1.82, "percent_on_the_guest": 58}}, "+1": {"nearest_atoms_Å": {"Se": [2.42, 2.42, 2.42, 2.42]}, "guest_off_its_site_Å": 0.0, "largest_move_of_a_host_atom_Å": 0.07, "the_cell's_moment_μB": 0, "highest_filled_orbital": {"eV": 0.94, "percent_on_the_guest": 56}, "lowest_empty_orbital": {"eV": 2.87, "percent_on_the_guest": 49}}, "0": {"nearest_atoms_Å": {"Se": [2.56, 2.57, 2.61, 2.61]}, "guest_off_its_site_Å": 0.12, "largest_move_of_a_host_atom_Å": 0.18, "the_cell's_moment_μB": 5, "moment_on_the_guest_μB": 3.89, "highest_filled_orbital": {"eV": 1.09, "percent_on_the_guest": 46}, "lowest_empty_orbital": {"eV": 3.5, "percent_on_the_guest": 55}}}}, "DD-RSH-CAM": {"moments_and_shares": "Hirshfeld's and Voronoi's, in our DFT code", "nearest_atoms_of_the_replaced_atom_Å": {"Se": [2.48, 2.48, 2.48, 2.48]}, "by_charge": {"+3": {"nearest_atoms_Å": {"Se": [2.35, 2.35, 2.35, 2.35]}, "guest_off_its_site_Å": 0.01, "largest_move_of_a_host_atom_Å": 0.26, "the_cell's_moment_μB": 2, "moment_on_the_guest_μB": 1.45, "highest_filled_orbital": {"eV": -0.34, "percent_on_the_guest": 6}, "lowest_empty_orbital": {"eV": 2.21, "percent_on_the_guest": 53}}, "+2": {"nearest_atoms_Å": {"Se": [2.38, 2.38, 2.38, 2.38]}, "guest_off_its_site_Å": 0.01, "largest_move_of_a_host_atom_Å": 0.15, "the_cell's_moment_μB": 1, "moment_on_the_guest_μB": 0.77, "highest_filled_orbital": {"eV": 0.34, "percent_on_the_guest": 44}, "lowest_empty_orbital": {"eV": 2.61, "percent_on_the_guest": 58}}, "+1": {"nearest_atoms_Å": {"Se": [2.49, 2.49, 2.5, 2.5]}, "guest_off_its_site_Å": 0.01, "largest_move_of_a_host_atom_Å": 0.17, "the_cell's_moment_μB": 4, "moment_on_the_guest_μB": 3.18, "highest_filled_orbital": {"eV": 0.6, "percent_on_the_guest": 35}, "lowest_empty_orbital": {"eV": 2.62, "percent_on_the_guest": 46}}, "0": {"nearest_atoms_Å": {"Se": [2.57, 2.57, 2.6, 2.6]}, "guest_off_its_site_Å": 0.09, "largest_move_of_a_host_atom_Å": 0.15, "the_cell's_moment_μB": 5, "moment_on_the_guest_μB": 3.99, "highest_filled_orbital": {"eV": 0.99, "percent_on_the_guest": 42}, "lowest_empty_orbital": {"eV": 4.46, "percent_on_the_guest": 46}}}}}, "structure": {"host": {"relaxed_in": "r²SCAN+rVV10", "relaxed_by": "our DFT code", "cell": {"a": 4.081, "c": 5.816}, "sites": [["Mg", "1a", 0, 0, 0], ["Zn", "1c", 0.5, 0.5, 0.5], ["Se", "2g", 0, 0.5, 0.2628]], "starting_structure": "an ordered model of a disordered alloy, made by putting other elements into a structure from the Materials Project or the Crystallography Open Database and relaxing it with the learned potential PET-OMat"}, "defect_in_r²SCAN+rVV10": {"supercell_vectors_Å": [[-4.081, -8.161, -5.816], [4.081, -8.161, 5.816], [-8.161, 4.081, 5.816]], "the_16_nearest_atoms_from_the_guest_by_charge_Å": {"+3": [["Se", 1.98, 0.01, -1.28], ["Se", -1.97, 0.0, -1.3], ["Se", 0.0, -2.0, 1.27], ["Se", 0.0, 1.99, 1.28], ["Mg", 2.13, 2.0, 2.96], ["Mg", 2.11, -2.02, 2.96], ["Mg", -2.11, 2.0, 2.99], ["Mg", -2.12, -2.03, 2.97], ["Mg", 2.03, -2.11, -2.97], ["Mg", -1.98, -2.13, -3.0], ["Mg", -2.0, 2.12, -3.0], ["Mg", 2.03, 2.13, -2.98], ["Zn", -4.23, 0.0, 0.15], ["Zn", 4.26, -0.01, 0.16], ["Zn", 0.02, 4.26, -0.15], ["Zn", 0.0, -4.27, -0.16]], "+2": [["Se", 0.0, -2.01, 1.29], ["Se", 2.01, 0.0, -1.28], ["Se", -2.0, 0.0, -1.31], ["Se", 0.0, 2.0, 1.3], ["Mg", 2.1, 2.0, 2.95], ["Mg", 2.09, -2.02, 2.95], ["Mg", 2.03, -2.09, -2.94], ["Mg", -2.08, 2.0, 2.98], ["Mg", -1.99, -2.1, -2.97], ["Mg", -2.0, 2.09, -2.97], ["Mg", 2.04, 2.1, -2.95], ["Mg", -2.09, -2.03, 2.96], ["Zn", -4.15, 0.0, 0.11], ["Zn", 0.02, 4.18, -0.09], ["Zn", 4.18, -0.01, 0.12], ["Zn", 0.01, -4.18, -0.11]], "+1": [["Se", -0.01, -2.03, 1.34], ["Se", 0.0, 2.03, 1.35], ["Se", 2.03, 0.0, -1.36], ["Se", -2.02, 0.0, -1.37], ["Mg", 2.07, -2.03, 2.92], ["Mg", 2.08, 2.02, 2.92], ["Zn", -4.12, 0.0, 0.04], ["Mg", -2.08, 2.02, 2.93], ["Mg", 2.04, -2.08, -2.93], ["Mg", -2.08, -2.04, 2.92], ["Zn", 0.0, 4.13, -0.05], ["Mg", -2.02, -2.08, -2.94], ["Mg", 2.04, 2.08, -2.93], ["Mg", -2.02, 2.08, -2.94], ["Zn", -0.01, -4.13, -0.06], ["Zn", 4.14, 0.0, 0.05]], "0": [["Se", 0.0, -1.99, 1.42], ["Se", 0.01, 2.0, 1.41], ["Se", 2.16, 0.02, -1.2], ["Se", -2.15, 0.01, -1.23], ["Mg", 2.06, -2.02, -2.76], ["Mg", -2.05, -2.03, -2.79], ["Mg", -2.04, 2.04, -2.8], ["Mg", 2.08, 2.04, -2.78], ["Zn", 0.02, -4.08, 0.09], ["Zn", -0.02, 4.1, 0.09], ["Mg", -2.03, 2.0, 2.97], ["Mg", 2.05, -2.02, 2.96], ["Mg", -2.03, -2.02, 2.97], ["Mg", 2.05, 2.02, 2.97], ["Zn", -4.19, 0.0, 0.13], ["Zn", 4.23, 0.0, 0.13]], "-1": [["Se", -0.47, -2.37, 0.73], ["Se", -0.47, 2.37, 0.73], ["Se", 1.77, 0.0, -1.96], ["Se", -2.29, 0.02, -1.9], ["Mg", 1.56, -1.64, 2.07], ["Mg", 1.56, 1.66, 2.07], ["Zn", 3.83, 0.01, -0.6], ["Mg", -2.42, -2.03, 2.3], ["Mg", -2.42, 2.04, 2.29], ["Se", 3.75, 2.05, 0.77], ["Se", 3.76, -2.03, 0.78], ["Mg", 1.7, 2.05, -3.47], ["Se", 1.76, 0.01, 4.01], ["Zn", -0.37, -4.29, -0.79], ["Mg", 1.72, -2.02, -3.51], ["Zn", -0.42, 4.31, -0.76]]}}}, "notes": {"on all the methods": ["Charges from +5 to −3 were calculated, in a supercell of 48 atoms whose images lie 10.8 Å apart. There, at one mean-value k-point, away from Γ, VASP relaxed 73 defect structures with PBEsol, and then, with r²SCAN+rVV10, the best at each charge that the defect held. A relaxation stops, often at its first step in the second functional, once it is predicted to gain under 4 meV more in the first or 8 meV in the second (16 after its first step), and that gain is counted. One that runs out of steps may have up to 50 meV left. The size correction (after Kumagai and Oba) uses a static permittivity of 7.8 to 8.1 by axis. Of the structures in PBEsol, 20 began from random distortions, at charges of +3, +2, +1, 0 and −1. Where PBEsol left other forms near the best there, the lowest few were relaxed in r²SCAN+rVV10 too. Last, seven in PBEsol began from the best structure of a nearby charge, which led to a lower state at a charge of −2. That stage, with its finds carried to nearby charges, lowered the first supercell's own state by 0.13 eV at −1, 0.08 eV at −2 and 0.06 eV at −3.", "Only the nearest neighbours are listed, so longer bonds may be left out.", "Every value leaves out spin–orbit coupling, which in r²SCAN+rVV10 narrows the host's gap by 0.12 eV (5%). It is strong in the 5d shell of Re, so any level or spin that involves that shell is less sure.", "The host was relaxed with its symmetry kept. On a coarser k-mesh that both codes took, VASP's gap with the supercell's PAW files differs from our DFT code's in HSE06 by −0.015 eV (−0.5%), and in DD-RSH-CAM by −0.023 eV (−0.6%).", "DD-RSH-CAM's share of exact exchange comes from the electronic permittivity in r²SCAN, and wasn't made self-consistent. Fitted to the screening in the random-phase approximation on r²SCAN's bands, its inverse range is 1.19 Å⁻¹.", "The search can still miss a lower structure. In 91 settled defects of a random sample, twelve further random starting structures at each charge that they held lowered the least energy at some Fermi level by over 0.1 eV in 11, in r²SCAN's first supercell. The median of those falls was 0.4 eV (17% of the gap), and the largest 1.9 eV. Counting unstable charges too, 27 of 424 states fell by over 0.1 eV. This record's values include no such further random structures.", "At a charge of −1, −2 and −3, the search's last stage replaced its earlier state, for a gain of under 0.5 eV. That earlier state could still be the lower in a larger supercell or a hybrid.", "To scale any error here, 0.1 eV is 3.4% of this crystal's gap in HSE06. The tests and other runs of ours that the methods' notes cite mostly used earlier builds of the programs."], "on r²SCAN+rVV10": ["At a charge of 0, HSE06's search found another spin lower, by up to 0.74 eV. That may not have been run or counted in r²SCAN, so its energy there may be too high, and a level wrong or missing.", "Aligned by the mean electrostatic potential, HSE06's valence-band top lies 0.35 eV below r²SCAN+rVV10's, and its conduction-band bottom 0.18 eV above r²SCAN+rVV10's, whose gap is 2.42 eV with the supercell's settings. Unless it is said below, a deep level stays put while those edges move, so its depth changes by that edge's shift.", "With r²SCAN+rVV10, VASP also relaxed the states that are stable or nearly so in a larger supercell, of 96 atoms whose images lie 14.2 Å apart, and corrected them likewise. That changed their energies by −0.05 eV at +3, +0.06 eV at +2, +0.10 eV at +1, +0.05 eV at 0, +0.05 eV at 0 with the electron trapped and −0.02 eV at −1. The results include those changes, while the structures and the relaxation that follows a capture are the first cell's. Any other charge takes the change of the nearest one that was repeated without a trapped carrier. Counting from the valence-band top, the first cell alone gave (+3/+2) at 0.16 eV; (+2/+1) at 0.88 eV; (+1/0) at 2.00 eV; (0/−1) unsettled at 2.67 eV. A still larger cell might move (+3/+2) by up to as much again, either way.", "At the level (+1/0) the electron is localised on a single Re (one with 4 Se neighbours). Its energy is taken from the orbital that it fills, in the distorted cell with that orbital empty, since r²SCAN would spread it out, and moves with the conduction-band bottom from r²SCAN to HSE06. The level (0/−1) isn't settled, since if the localised electron comes out too deep, it comes out too near the conduction band. The crossing (+1/−1) doesn't depend on that, and lies 2.28 eV above the valence-band top.", "At a charge of +3, with two unpaired electrons and 82% of the atoms' spin on one Re, it has 4 Se at 2.36 Å, where Zn had 4 Se at 2.46 Å. At a charge of +2, with one unpaired electron and 85% of the atoms' spin on one Re, it has 4 Se at 2.39 Å, where Zn had 4 Se at 2.46 Å. At a charge of +1, it has 4 Se at 2.44 Å, where Zn had 4 Se at 2.46 Å. At a charge of −1, with four unpaired electrons and 92% of the atoms' spin on one Re, it has 4 Se at 2.52 to 2.98 Å and 2 Mg at 3.07 Å, where Zn had 4 Se at 2.46 Å, and lies 0.7 Å off the site. At a charge of 0 the defect has the localised electron. 71% of its orbital is on one Re. The Re's 4 bonds to Se, of 2.44 Å, lengthen by between 0.01 and 0.03 Å.", "At a charge of 0 the defect can capture a hole from the valence-band top, which frees 1.96 eV. The atoms then move, by 3.3 amu^½ Å in mass-weighted distance, and give 0.33 eV to phonons, so the emission peaks at 1.63 eV. Of that relaxation, 0.12 eV is the correction for the cell's size, mostly for the ions' polarisation beyond it. The motion and its forces are only those within the cell. By the forces that set off that motion, the phonons' mean energy is 26 meV, and so the Huang–Rhys factor is 13. That makes the band 0.22 eV wide at half its height in the cold, and 0.32 eV at 300 K. The two states' parabolas cross 2.0 eV up, which is the classical barrier to capture without light. Any error in HSE06's gap passes into these energies. Stiff modes rule the phonons' mean energy, so the Huang–Rhys factor is a lower bound. This isn't the light of a transition within Re's own d or f shells, which wasn't calculated. In our tests of an earlier version of this method in GaN, emission peaks were 0.15 to 0.9 eV too low, or 4 to 26% of its gap.", "Where Re has a partly filled d or f shell, its levels are less sure, since r²SCAN misplaces such a shell. That near the valence-band top, and at so high a charge, (+3/+2) may not lie in the gap at all, given the error of the correction for the cell's size.", "These numbers aren't settled, and are only for information. Counted from the valence-band top, the runs put the level (0/−1) at 2.60 eV.", "With the Fermi level at the valence-band top, the formation energy is 4.32 eV at a charge of +5 and 15.30 eV at −3. By these runs those charges are never stable, and in a larger cell the defect may not keep them.", "At a charge of +4, where it isn't stable, the last carriers may be the band's own, which only so small a cell holds near the defect. The size correction reaches 3.7 eV in the first supercell, so the energy at a charge of +4 and +3 is less sure. The level (+3/+2) lies inside r²SCAN's own valence band, and would leave the gap if it moved with that edge to HSE06's. HSE06 often makes so wide a gap too narrow, by a few tenths of an eV or, in the widest, by over 2 eV, so levels may lie further from one edge or both than is given, and one just inside the true gap may be missed. The edges' error also passes into the formation energies of charged states, and of those with a shallow or localised carrier.", "The formation energies count from the elements at 0 K, and not from a real growth, since a compound that limits that is held out so that predictions can be checked on it. So they don't tell how readily the defect forms, and may be below zero."], "on HSE06": ["Our DFT code then relaxed the perfect cell and 14 of the defect's structures in HSE06, on the same lattice but without dispersion forces. The perfect cell's atoms moved by up to 0.01 Å, which gained 0.00 eV, and the defect's structures were given the same moves beforehand. The valence-band top and the gap of 2.94 eV are HSE06's by our DFT code for the crystal's own cell, whose atoms were relaxed likewise, but on a k-mesh and with its symmetry kept. That hardly changed the gap.", "At each structure's end our DFT code searched for a lower electronic state, with the net spin free. The atoms were held in that search, so it can miss a state that is lower only once they have moved. At a charge of 0 the state that counts is that search's, with five unpaired electrons, and lies 0.74 eV below the state with one unpaired electron from which the search began, which is part of its gain on relaxing.", "At a charge of +1 the defect was also relaxed from the structure and spin that it has in DD-RSH-CAM, which gave no clearly lower state that it holds tightly.", "With r²SCAN+rVV10, VASP also relaxed the states that are stable or nearly so in a larger supercell, of 96 atoms whose images lie 14.2 Å apart, and corrected them likewise. That changed their energies by −0.05 eV at +3, +0.06 eV at +2, +0.10 eV at +1, +0.05 eV at 0 and −0.02 eV at −1. HSE06 wasn't run in that cell, and its energies at those charges are given the same changes. A still larger cell might move a level by up to as much again, either way. Any other charge takes the change of the nearest one that was repeated without a trapped carrier. Where its own electron is spread and not trapped, that state takes the change of the one without it.", "As the Fermi level rises through the gap, the defect's charge goes from +3 to +2, then +1, then 0. (+3/+2) lies 0.16 eV above the valence-band top and 2.78 eV below the conduction-band bottom. (+2/+1) lies 0.83 eV above the valence-band top and 2.11 eV below the conduction-band bottom. (+1/0) lies 1.42 eV above the valence-band top and 1.53 eV below the conduction-band bottom. No negative state was found to be stable in the gap (though the crossing (0/−1) lies only 0.22 eV inside the conduction band).", "Counting from the valence-band top, the study from r²SCAN+rVV10's energies, in the same gap, has (+3/+2) at 0.26 eV; (+2/+1) at 0.92 eV; (+1/0) at 1.96 eV; (0/−1) unsettled at 2.60 eV. That study's energy at a charge of 0 isn't plain r²SCAN's, whose self-interaction tends to spread a carrier. The trapped electron's energy is taken from its orbital, as calculated in the same structure without that carrier.", "At a charge of +3, with two unpaired electrons and 67% of the atoms' spin on one Re, it has 4 Se at 2.35 Å, where Zn had 4 Se at 2.47 Å. At a charge of +2, with one unpaired electron and 72% of the atoms' spin on one Re, it has 4 Se at 2.39 Å, where Zn had 4 Se at 2.47 Å. At a charge of +1, it has 4 Se at 2.42 Å, where Zn had 4 Se at 2.47 Å. At a charge of 0, with five unpaired electrons and 78% of the atoms' spin on one Re, it has 4 Se at 2.56 to 2.61 Å, where Zn had 4 Se at 2.47 Å.", "The defect's own relaxation in HSE06 gained 0.04 eV at +5, 0.03 eV at +4, 0.02 eV at +3, 0.00 eV at +2, 0.01 eV at +1, 0.77 eV at 0, 0.02 eV at −1, 0.02 eV at −2 and 0.02 eV at −3. With self-interaction taken out, the study in r²SCAN traps an electron 0.98 eV from the conduction-band bottom, at a charge of 0. Methods can differ by half an eV or more on such a carrier, even on one structure.", "At a charge of +2 the defect can capture an electron from the conduction-band bottom, which frees 2.11 eV. The atoms then move, by 1.8 amu^½ Å in mass-weighted distance, and give 0.28 eV to phonons, so the emission peaks at 1.84 eV. Of that relaxation, 0.12 eV is the correction for the cell's size, mostly for the ions' polarisation beyond it. The motion and its forces are only those within the cell. By the forces that set off that motion, the phonons' mean energy is 31 meV, and so the Huang–Rhys factor is 8.9. That makes the band 0.22 eV wide at half its height in the cold, and 0.30 eV at 300 K. The two states' parabolas cross 3.0 eV up, which is the classical barrier to capture without light. Any error in HSE06's gap passes into these energies. Stiff modes rule the phonons' mean energy, so the Huang–Rhys factor is a lower bound. This isn't the light of a transition within Re's own d or f shells, which wasn't calculated. This hybrid's light, as it's calculated here, wasn't checked against measurement.", "Where Re has a partly filled d or f shell, its levels are less sure, since its starting structures and spins come from semilocal functionals, and a hybrid too can misplace such a shell. That near the valence-band top, and at so high a charge, (+3/+2) may not lie in the gap at all, given the error of the correction for the cell's size.", "HSE06 often makes so wide a gap too narrow, by a few tenths of an eV or, in the widest, by over 2 eV, so levels may lie further from one edge or both than is given, and one just inside the true gap may be missed."], "on DD-RSH-CAM": ["Our DFT code then relaxed the perfect cell and 13 of the defect's structures in DD-RSH-CAM, on the same lattice but without dispersion forces. The perfect cell's atoms moved by up to 0.02 Å, which gained 0.04 eV, and the defect's structures were given the same moves beforehand. The valence-band top and the gap of 3.75 eV are DD-RSH-CAM's by our DFT code for the crystal's own cell, whose atoms were relaxed likewise, but on a k-mesh and with its symmetry kept. That widened the gap by 0.01 eV. DD-RSH-CAM's share of exact exchange falls from 100% at short range to 19% at long range, which is the inverse of the crystal's electronic permittivity, and is half way between at 0.4 Å.", "At each structure's end our DFT code searched for a lower electronic state, with the net spin free. The atoms were held in that search, so it can miss a state that is lower only once they have moved. At a charge of +1 the state that counts is that search's, with four unpaired electrons, and lies 0.38 eV below the state with two unpaired electrons from which the search began, which is part of its gain on relaxing. At a charge of 0 the state that counts is that search's, with five unpaired electrons, and lies 1.10 eV below the state with one unpaired electron from which the search began, which is part of its gain on relaxing.", "With r²SCAN+rVV10, VASP also relaxed the states that are stable or nearly so in a larger supercell, of 96 atoms whose images lie 14.2 Å apart, and corrected them likewise. That changed their energies by −0.05 eV at +3, +0.06 eV at +2, +0.10 eV at +1, +0.05 eV at 0 and −0.02 eV at −1. DD-RSH-CAM wasn't run in that cell, and its energies at those charges are given the same changes. A still larger cell might move a level by up to as much again, either way. Any other charge takes the change of the nearest one that was repeated without a trapped carrier. Where its own electron is spread and not trapped, that state takes the change of the one without it.", "As the Fermi level rises through the gap, the defect's charge goes from +3 to +2, then +1, then 0. (+3/+2) lies 0.44 eV above the valence-band top and 3.31 eV below the conduction-band bottom. (+2/+1) lies 1.03 eV above the valence-band top and 2.73 eV below the conduction-band bottom. (+1/0) lies 1.49 eV above the valence-band top and 2.26 eV below the conduction-band bottom. No negative state was found to be stable in the gap (though the crossing (0/−1) lies only 0.07 eV inside the conduction band).", "Counting from the valence-band top, the study from r²SCAN+rVV10's energies, in HSE06's gap of 2.9 eV, has (+3/+2) at 0.26 eV; (+2/+1) at 0.92 eV; (+1/0) at 1.96 eV; (0/−1) unsettled at 2.60 eV. That puts (+3/+2) 2.68 eV, (+2/+1) 2.02 eV and (+1/0) 0.98 eV below HSE06's conduction-band bottom. That study's energy at a charge of 0 isn't plain r²SCAN's, whose self-interaction tends to spread a carrier. The trapped electron's energy is taken from its orbital, as calculated in the same structure without that carrier.", "At a charge of +3, with two unpaired electrons and 72% of the atoms' spin on one Re, it has 4 Se at 2.35 Å, where Zn had 4 Se at 2.47 Å. At a charge of +2, with one unpaired electron and 76% of the atoms' spin on one Re, it has 4 Se at 2.38 Å, where Zn had 4 Se at 2.47 Å. At a charge of +1, with four unpaired electrons and 79% of the atoms' spin on one Re, it has 4 Se at 2.50 Å, where Zn had 4 Se at 2.47 Å. At a charge of 0, with five unpaired electrons and 80% of the atoms' spin on one Re, it has 4 Se at 2.57 to 2.60 Å, where Zn had 4 Se at 2.47 Å.", "The defect's own relaxation in DD-RSH-CAM gained 0.09 eV at +5, 0.05 eV at +4, 0.04 eV at +3, 0.01 eV at +2, 0.41 eV at +1, 1.13 eV at 0, 0.02 eV at −1, 0.03 eV at −2 and 0.02 eV at −3. With self-interaction taken out, the study in r²SCAN traps an electron 0.98 eV from the conduction-band bottom, at a charge of 0. Methods can differ by half an eV or more on such a carrier, even on one structure.", "At a charge of 0 the defect can capture a hole from the valence-band top, which frees 1.49 eV. The atoms then move, by 4.6 amu^½ Å in mass-weighted distance, and give 0.46 eV to phonons, so the emission peaks at 1.03 eV. Of that relaxation, 0.14 eV is the correction for the cell's size, mostly for the ions' polarisation beyond it. The motion and its forces are only those within the cell. By the forces that set off that motion, the phonons' mean energy is 27 meV, and so the Huang–Rhys factor is 17. That makes the band 0.26 eV wide at half its height in the cold, and 0.38 eV at 300 K. The two states' parabolas cross 0.58 eV up, which is the classical barrier to capture without light. Any error in DD-RSH-CAM's gap passes into these energies. Stiff modes rule the phonons' mean energy, so the Huang–Rhys factor is a lower bound. This isn't the light of a transition within Re's own d or f shells, which wasn't calculated. This hybrid's light, as it's calculated here, wasn't checked against measurement.", "Where Re has a partly filled d or f shell, its levels are less sure, since its starting structures and spins come from semilocal functionals, and a hybrid too can misplace such a shell."]}, "run_times": ["HSE06 single point, with a search for lower states, in our DFT code, 2 runs (48 atoms): 77 to 198 s each on 8 vCPUs (AMD EPYC, Intel Xeon).", "HSE06 relaxation, with a search for lower states, in our DFT code, 15 runs (48 atoms): 113 to 3,579 s each on 8 vCPUs (AMD EPYC, Intel Xeon).", "HSE06 band edges of the host in our DFT code, 2 runs (4 atoms): 7 to 9 s each on 16 vCPUs (AMD EPYC).", "HSE06 relaxation of the host's own cell in our DFT code (4 atoms): 27 s on 8 vCPUs (Intel Xeon).", "DD-RSH-CAM single point, with a search for lower states, in our DFT code, 2 runs (48 atoms): 247 to 820 s each on 8 vCPUs (AMD EPYC).", "DD-RSH-CAM relaxation, with a search for lower states, in our DFT code, 15 runs (48 atoms): 201 to 6,625 s each on 8 vCPUs (AMD EPYC, Intel Xeon).", "DD-RSH-CAM band edges of the host in our DFT code, 2 runs (4 atoms): 10 to 18 s each on 16 vCPUs (AMD EPYC).", "DD-RSH-CAM relaxation of the host's own cell in our DFT code (4 atoms): 16 s on 8 vCPUs (Intel Xeon).", "HSE06 single point of a reference in our DFT code, 2 runs (2 atoms): 20 to 24 s each on 8 vCPUs (AMD EPYC).", "r²SCAN+rVV10 single point, with a search for lower states, in our DFT code, 6 runs (48 atoms): 41 to 282 s each on 8 vCPUs (AMD EPYC).", "r²SCAN+rVV10 single point of a reference in our DFT code, 2 runs (2 atoms): 4 to 6 s each on 8 vCPUs (AMD EPYC).", "G₀W₀ of the host in our DFT code (4 atoms): 22 s on 16 vCPUs (Intel Xeon).", "G₀W₀ of a doped supercell in our DFT code (48 atoms): 61 s on 16 vCPUs (AMD EPYC)."]}